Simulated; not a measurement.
{"formula": "BaTiO3", "space_group": "C2/m", "property": "effective masses", "method": {"name": "r²SCAN without spin–orbit coupling or phonons, as the bare bands' conductivity masses, averaged over each edge's carriers at 300 K", "program": "The DFT code and BoltzTraP2 26.3.1"}, "notes": ["A carrier's mass is the harmonic mean over directions.", "The distance to the next band is the least at one k-point, among the states within 0.1 eV of the edge.", "Coordinates of k are in the reciprocal axes of the conventional cell.", "The remaining notes are on the crystal's structure and ground state.", "The crystal lies 118 meV per atom above another structure of this formula, a measured one (COD 9016624) in space group R3m.", "In a wide-gap oxide of Ti, V, Nb, Ta, Mo or W, the gap in r²SCAN is typically 0 to 15% below the measured edge of absorption, by our tests."], "caution": "Some of these results are doubtful; see the notes after them.", "values": {"electron_mass_mₑ": 3.3, "electron_masses_by_direction_mₑ": {"along b": 2.2, "along c": 2.9, "normal to the bc plane": 10}, "electron_density_of_states_mass_mₑ": 4.6, "effective_density_of_conduction_states_at_300_K_per_cm3": 2.4e+20, "conduction_bottom_at": "near k = (0.96, 0.44, −0.01)", "distance_to_the_next_conduction_band_eV": 0.09, "hole_mass_mₑ": 3.4, "hole_masses_by_direction_mₑ": {"along b": 2.4, "along a": 2.5, "normal to the ab plane": 18}, "hole_density_of_states_mass_mₑ": 6.1, "effective_density_of_valence_states_at_300_K_per_cm3": 3.8e+20, "valence_top_at": "near k = (0, 0.33, 0)", "distance_to_the_next_valence_band_eV": 0.03}, "measured": ["Measured on BaTiO3 (phase not stated): electron mass 10 m_e (smallest effective mass, slightly oxygen-deficient).", "Measured on BaTiO3 (P4mm): electron mass 6.5 m_e (n-type).", "Measured on BaTiO3 (P4mm): electron mass 6.5 m_e."], "structure": {"cell": {"a": 14.246, "b": 3.836, "c": 6.575, "beta": 113.73}, "sites": [["Ba", "4i", 0.105, 0, 0.2774], ["Ti", "4i", 0.3335, 0, 0.1622], ["O", "4i", 0.1906, 0, 0.9263], ["O", "4i", 0.3232, 0, 0.4232], ["O", "4i", 0.4593, 0, 0.1662]], "relaxed_in": "r²SCAN", "starting_structure": "a calculated one from the Alexandria database"}, "ground_state": {"method": "r²SCAN", "program": "dft", "energy_above_hull_meV_per_atom": 118, "magnetic_order": "none"}, "notes_on_the_results": {"on_the_method": {"known_error": "We have no test on bands as narrow as its electrons' and holes', whose masses depend strongly on the functional, and whose real carriers often hop as small polarons."}}, "run_times": {"this_property": ["r²SCAN single point with band energies, 3 runs (10 atoms, 60 k-points): from 4 s (bands at 1 k-point) to 8 s (bands at 112 k-points) on 4 vCPUs (AMD EPYC), summing to 19 s.", "r²SCAN single point with band energies, 3 runs (10 atoms, 60 k-points): from 6 s to 20 s (both of those: bands at 320 k-points) on 16 vCPUs, summing to 34 s.", "BoltzTraP2, band interpolation and Boltzmann transport (10 atoms, 6 bands, 391 irreducible k-points): 8 s on 4 vCPUs (Intel Xeon).", "Together these used 11 vCPU-minutes."]}}